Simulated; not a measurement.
{"formula": "Tl2CuICl3", "space_group": "Immm", "property": "band gap", "method": {"name": "HSE06, without phonons or spin–orbit coupling", "program": "dft", "known_error": "In our tests HSE06 left no gap in two magnets that are measured to have one of about 1 eV or more."}, "notes": ["The calculation keeps the crystal's symmetry, so it could miss a gap that needs orbitals or charges to order, or atoms to pair.", "The remaining notes are on the crystal's structure and ground state.", "r²SCAN binds monovalent Cu in halides too weakly against divalent Cu and the metal, by 0.3 to 0.5 eV for each Cu atom in our tests against measurement. So it makes the real CuCl, CuBr and CuI unstable, and halides with less Cu too stable.", "Without a U, r²SCAN+rVV10 can turn an insulating oxide or halide with moments into a metal.", "r²SCAN+rVV10 can give a metal moments that are too large, or that the real one lacks, and can choose the wrong order."], "caution": "The crystal's structure or ground state is in some doubt; see the notes after the results.", "structure": {"cell": {"a": 5.369, "b": 4.884, "c": 15.505}, "sites": [["Tl", "4i", 0, 0, 0.3511], ["Cu", "2a", 0, 0, 0], ["I", "2b", 0, 0.5, 0.5], ["Cl", "2d", 0.5, 0, 0.5], ["Cl", "4i", 0, 0, 0.1531]], "relaxed_in": "r²SCAN+rVV10", "starting_structure": "a calculated one from the Alexandria database"}, "values": {"band_gap_eV": 0.0, "sizes_of_the_largest_moments_within_atomic_spheres_μB": {"Cu": 0.56}}, "ground_state": {"method": "r²SCAN+rVV10", "program": "dft", "energy_above_hull_meV_per_atom": 85, "band_gap_eV": 0.0, "band_gap_with_spin_orbit_eV": 0.0, "magnetic_order": "antiferromagnetic", "kind_of_order_is_decided_in_this_method": false}, "notes_on_the_results": {"notes": ["The remaining notes are on the crystal's structure and ground state.", "The crystal's relaxation moved far from the starting structure.", "The magnetic order is undecided, since the lowest states are too close to rank with confidence."]}, "run_times": {"this_property": ["HSE06 single point with band energies, 2 runs (28 atoms, 12 k-points, bands at 5 k-points, spin-polarised): 2.0 to 2.2 min each on 32 vCPUs (Intel Xeon).", "PBEsol+U single point, 2 runs (28 atoms, 9 k-points, spin-polarised): 22 to 25 s each on 4 vCPUs (Intel Xeon).", "PBEsol+U search for the lowest filling of the orbitals (28 atoms, 9 k-points, spin-polarised, light settings): 32 s on 4 vCPUs (Intel Xeon).", "Together these used 2.4 vCPU-hours."]}}